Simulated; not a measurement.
{"formula": "SrMgZnF6", "space_group": "P-31c", "property": "point defect", "of": {"defect": "Li on Zn's site"}, "method": {"name": "r²SCAN supercell at one k-point, searched from several starting structures in PBEsol, corrected for its size, and set against HSE06's band edges", "program": "VASP 6.6.1, with our DFT code for the band edges and the permittivity, and pydefect 0.10.1 for the correction", "known_error": "Twenty-four acceptors' levels were 0.26 eV from measured ones on average, and mostly too deep; formation energies were 0.5 eV off for Schottky and Frenkel pairs, nearly all in halides, and a like calculation of neutral oxygen vacancies was 0.8 eV off."}, "notes": ["Charges from +1 to −1 were calculated, in a supercell of 72 atoms whose images lie 10.4 Å apart. There, at one mean-value k-point, away from Γ, VASP relaxed eight defect structures with PBEsol, and then, with r²SCAN, the best at each charge that the defect held. A relaxation stops, often at its first step in the second functional, once it is predicted to gain under 4 meV more in the first or 8 meV in the second, and that gain is counted. One that runs out of steps may have up to 50 meV left. The size correction (after Kumagai and Oba) uses a static permittivity of 6.3 to 7.4 by axis.", "Only the nearest neighbours are listed, so longer bonds may be left out.", "The remaining notes are on the crystal's structure and ground state.", "The gap of a halide in r²SCAN is typically 25 to 35% too narrow, by our tests."], "caution": "Some of these results are doubtful; see the notes after them.", "structure": {"cell": {"a": 5.268, "c": 10.397}, "sites": [["Sr", "2b", 0, 0, 0], ["Mg", "2c", "1/3", "2/3", 0.25], ["Zn", "2d", "2/3", "1/3", 0.25], ["F", "12i", 0.0065, 0.3696, 0.1439]], "relaxed_in": "r²SCAN", "starting_structure": "a calculated one from the Alexandria database"}, "values": {"stable_charges": null, "transition_levels": null, "formation_energy_with_fermi_level_at_valence_band_top_eV": null, "formation_energy_with_fermi_level_in_mid_gap_eV": null}, "ground_state": {"method": "r²SCAN", "program": "our DFT code", "energy_above_hull_meV_per_atom": 17, "magnetic_order": "none"}, "notes_on_the_results": {"notes": ["The band edges are HSE06's, by our DFT code, 7.9 eV apart. Aligned by the mean electrostatic potential, HSE06's valence-band top lies 1.34 eV below r²SCAN's, and its conduction-band bottom 0.42 eV above r²SCAN's, whose gap is 6.10 eV with the supercell's settings. Unless it is said below, a deep level stays put while those edges move, so its depth changes by that edge's shift.", "The defect's levels aren't settled, since at a charge of +1 a run didn't finish or didn't settle.", "The study goes on without counting those runs of the defect, so none of the numbers below is settled. That leaves no calculated state at a charge of +1, though one there may be stable. It may lie far lower, so any formation energy below may be far too high, and any charge beyond those that were calculated is a guess. As the Fermi level rises through the gap, the defect's charge goes from 0 to −1. (0/−1) lies 2.19 eV above the valence-band top and 5.67 eV below the conduction-band bottom: its hole traps itself on a pair of F that were 3.01 Å apart. That comes from the closed shell's own orbital, counted from the band edge, which avoids the self-interaction that spreads such a carrier. This level moves with that edge, so HSE06's shift is no part of its depth.", "At a charge of −1, it has 6 F at 2.05 Å, where Zn had 6 F at 2.03 Å. At a charge of 0 the defect has the trapped hole. It is shared by two F, which close from 3.01 to 2.01 Å and hold 51% and 47% of its orbital.", "Formation energy, not settled: −0.81 eV with the Fermi level in mid-gap (0.93 eV at the valence-band top and −4.74 eV at the conduction-band bottom), under the conditions of growth that favour the defect most, with chemical potentials, counted from the elements at 0 K, of −5.25 eV for Li and −5.59 eV for Zn, in equilibrium with F₂ gas at 1000 K and 1 bar, solid ZnF₂ from the Materials Project and solid LiF from the Materials Project. Where the energy is below zero, the defect would form until it had moved the Fermi level. These energies put the crystal 17 meV per atom above its competing phases of other formulas, which is within the functional's error, so it is taken as level with them, which narrows the chemical potentials' range or fixes them.", "At a charge of 0 the defect can capture an electron from the conduction-band bottom, which frees 5.67 eV. Its luminescence isn't settled, since its levels aren't, so these numbers are only for information. The atoms then move, by 5.1 amu^½ Å in mass-weighted distance, and give 2.76 eV to phonons, so the emission peaks at 2.90 eV. Of that relaxation, 0.63 eV is the correction for the cell's size, mostly for the ions' polarisation beyond it. The motion and its forces are only those within the cell. By the forces that set off that motion, the phonons' mean energy is 54 meV, and so the Huang–Rhys factor is 51. That makes the band 0.91 eV wide at half its height in the cold, and 1.03 eV at 300 K. The two states' parabolas cross 0.76 eV up, which is the classical barrier to capture without light. Any error in HSE06's gap passes into these energies.", "At a charge of +1 at least one starting structure didn't settle, or rearranged the whole cell, and is left out."]}, "run_times": {"this_property": ["Our DFT code, r²SCAN single point (18 atoms, 48 k-points): 7 s on 4 vCPUs (Intel Xeon).", "Our DFT code, HSE06 single point with band energies (18 atoms, 32 k-points, bands at 1 k-point): 26 s on 16 vCPUs (AMD EPYC).", "Our DFT code, r²SCAN single point with band energies (18 atoms, 75 k-points, bands at 4 k-points): 9 s on 4 vCPUs (Intel Xeon).", "Our DFT code, r²SCAN DFPT Γ-point phonons, permittivity and Born charges with their ground state (18 atoms, 48 k-points, further k-points of its own for the field's response): 34 s on 16 vCPUs (AMD EPYC).", "pydefect, finite-size charge corrections, 12 runs: 2 to 5 s each on 4 vCPUs (AMD EPYC), summing to 40 s.", "Its runs, timed or not, include those on the perfect crystal, and any on an element, but not those behind its hull of competing phases."]}}